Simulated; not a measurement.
{"formula": "WCoNi2", "space_group": "I-4m2", "property": "optical response and colour of a metal", "method": {"name": "r²SCAN", "program": "dft", "known_error": "In our tests on 21 metals, its reflectance near 633 nm missed the measured one by 4 percentage points in the median, but by 19 to 28 in copper, TiN and AuAl₂, and in an earlier test by 38 in VN."}, "notes": ["The spectrum is that of independent particles, without local fields or spin–orbit coupling. The free electrons' damping isn't calculated, but taken as 0.1 eV. The transitions between bands are smeared by 0.1 eV, and their lifetimes, which would smooth peaks and dips, are left out.", "A reflectance is a flat surface's at normal incidence, and the colour is that of its mirror reflection in daylight. They and ε are means over polarisations. The film is free-standing and has that mean ε, and the sunlight is AM1.5G. The sphere is far smaller than the wavelength, and a value for a range is a mean over photon energy. The dip is the lowest clear local minimum from 390 to 750 nm, and its place is only rough.", "These are the figures of the magnetic order that is given, and can change much with that order. The plasma energy and colour can be far off if the moments are false.", "The lowest plasmon is taken as the first energy at which ε₁ rises through zero with an ε₂ under 2, or under 5 if that zero is sharp. The strongest peak of energy loss can lie far higher. Over 8 eV ε₁ often grazes zero, so the plasmon can be many eV wide, and another zero could have counted. Its energy hasn't been tested against measurement.", "The remaining notes are on the crystal's structure and ground state.", "r²SCAN puts the magnetic metals Cr, Fe and Co too low in energy beside many of their compounds, so one that has been made can seem unstable, most of all where that element is among its competing phases.", "r²SCAN can give a metal moments that are too large, or that the real one lacks, and can choose the wrong order."], "structure": {"cell": {"a": 3.594, "c": 7.171}, "sites": [["W", "2a", 0, 0, 0], ["Co", "2c", 0, 0.5, 0.25], ["Ni", "2b", 0, 0, 0.5], ["Ni", "2d", 0, 0.5, 0.75]], "relaxed_in": "r²SCAN", "starting_structure": "a calculated one from the Alexandria database"}, "values": {"unscreened_plasma_energy_of_free_electrons_eV": 4.01, "least_unscreened_plasma_energy_over_polarisations_eV": 3.41, "polarisation_of_plasmon_and_onset": "across c", "lowest_plasmon_eV": 15.69, "interband_onset_eV": null, "reflectance_percent": {"450 nm": 62, "550 nm": 60, "633 nm": 59, "650 nm": 58}, "permittivity_at_633_nm": {"ε1": 16, "ε2": 36}, "dip_in_reflectance": {"wavelength_nm": 700, "reflectance_percent": 56}, "interband_ε2": {"0.5 eV": 36, "0.75 eV": 41, "1 eV": 38, "1.25 eV": 36, "1.5 eV": 33, "2 eV": 37, "3 eV": 36, "5 eV": 9.1}, "colour_CIELAB": {"L*": 82, "a*": 0, "b*": -2, "C*": 2}, "sunlight_absorbed_by_an_opaque_piece_percent": 40, "daylight_through_a_10_nm_film_percent": 11, "width_of_hyperbolic_range_eV": 0.0, "absorption_of_a_small_sphere_in_water_um2_per_um3": {"400 to 700 nm": 6.6, "700 to 1350 nm": 3.2}, "mean_interband_ε2_from_800_to_2500_nm": 37}, "ground_state": {"method": "r²SCAN", "program": "dft", "energy_above_hull_meV_per_atom": 61, "magnetic_order": "antiferromagnetic"}, "notes_on_the_results": {"notes": ["The free electrons' plasma energy is 4.01 eV (4.3 across c and 3.4 along c). The plasmon is given for light polarised across c, where the crystal conducts best. That polarisation's ε₁ first rises through zero at 0.62 eV, but with an ε₂ of 38 that is too damped to count as a plasmon. The lowest zero that is sharp, or has little loss, is the plasmon at 15.69 eV.", "Up to 8 eV, the mean ε₂ of the transitions between bands has a local peak of 37 at 2.3 eV. For light polarised across c, the ε₂ of the transitions between bands is already over 1 at 0.3 eV, the lowest energy that is looked at, so no onset is given. A clear window, in which it stays under 1 just above the plasmon, is looked for only where the plasmon lies under 5 eV.", "At 633 nm, depending on the polarisation, it reflects 60% across c and 56% along c, a contrast of 4 points.", "The absorption of a small sphere of it in water has no strong, clear peak between 0.5 and 5 eV, but rises to 49 μm² per μm³ by 5 eV. The sphere's plasmon needs ε₁ near −3.5 and a small ε₂.", "From 0.38 eV to 0.62 eV, ε₁ is negative for one polarisation and positive for another, and that is the widest of several such stretches. But to count as hyperbolic it has to be larger in size than ε₂ in both, and no such range is 0.05 eV wide. Within that stretch it comes nearest at 0.52 eV, where ε is −21 + 42i across c and 25 + 55i along c."]}, "run_times": {"this_property": ["r²SCAN single point with independent-particle optics (8 atoms, 968 k-points, 484-point k-mesh for the optics, 140 bands, k·p interpolation between the k-points, spin-polarised): 4.9 min on 4 vCPUs (AMD EPYC)."]}}